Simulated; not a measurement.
{"formula": "Mg2Co3Sb", "space_group": "R-3m", "property": "magnetic ground state among collinear orders", "method": {"name": "r²SCAN", "program": "dft", "known_error": "On metals of V to Ni other than oxides and halides in our tests, it told rightly whether a magnet has a net moment or is an antiferromagnet in 82 of 96, made strong magnets' net moments 14% too large on average, and gave moments to 13 of 22 that have no magnetic order. Its competing phases and elements may have used any of our builds. Put on one zero, their energies agreed within 0.13 meV per atom in nine of ten, but about one magnetic run in fifty ended in another state."}, "notes": ["The moments are spins alone, and a site's is that within a sphere whose radius is about 0.4 of its atom's shortest bond.", "The values with spin–orbit coupling rest on a further run, with no atom moved and the spins started along c. All the others leave it out.", "r²SCAN puts the magnetic metals Cr, Fe and Co too low in energy beside many of their compounds, so one that has been made can seem unstable, most of all where that element is among its competing phases.", "Plain r²SCAN's moments in the antiferromagnetic metals that we tested were about right where the measured ones are large, but 1 to 2 μB too high where those are about 2 μB or less. Plain r²SCAN also gives moments, small or large, to many metals that have no magnetic order."], "caution": "Some of these results are doubtful; see the notes after them.", "structure": {"cell": {"a": 5.032, "c": 12.588}, "sites": [["Mg", "6c", 0, 0, 0.3846], ["Co", "9d", 0.5, 0, 0.5], ["Sb", "3a", 0, 0, 0]], "relaxed_in": "r²SCAN", "starting_structure": "a guess, made by putting other elements into a structure that a learned potential had relaxed, and scaling its cell"}, "values": {"magnetic_order": "antiferromagnetic", "kind_of_order_is_decided_in_this_method": true, "net_moment_μB_per_formula_unit": 0.0, "site_moments_μB": {"Co": [1.63, -1.63]}, "with_spin_orbit": {"sizes_of_spin_moments_μB": {"Co": 1.63}}, "without_it_on_the_same_k_points": {"sizes_of_spin_moments_μB": {"Co": 1.63}}, "list_of_orders": [{"order": "the ground state's order (spins opposed in none of the Co–Co pairs at 2.52 Å, none at 4.36 Å and all at 4.44 Å)", "energy_meV_per_magnetic_atom": -9.5}, {"order": "parallel spins", "energy_meV_per_magnetic_atom": 0}, {"order": "spins opposed in 1/3 of the Co–Co pairs at 2.52 Å, 2/3 at 4.36 Å and 2/3 at 4.44 Å", "energy_meV_per_magnetic_atom": 77}, {"order": "spins opposed in 1/3 of the Co–Co pairs at 2.52 Å, 2/3 at 4.36 Å and 1/3 at 4.44 Å", "energy_meV_per_magnetic_atom": 80}]}, "ground_state": {"method": "r²SCAN", "program": "dft", "energy_above_hull_meV_per_atom": 223}, "notes_on_the_results": {"notes": ["By their coarse meshes of k-points, the list's energies can be several meV off.", "Spins are parallel out to 4.36 Å, and opposed in all of the Co–Co pairs at 4.44 Å and in none at 5.03 Å. The spins form alternating (001) layers, 4.2 Å apart.", "This is the lowest state found from 14 collinear starts. The list's distances and energies, per Co, are from rougher runs with fewer k-points, on the structure relaxed from parallel spins. With the full k-points, and relaxed only where that promised a gain, this state lies 4.9 meV per Co below parallel spins. Relaxing this order promised next to no gain, so its structure is the one to which the parallel start relaxed. The list leaves out further states, from +139 up."]}}